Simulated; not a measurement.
{"material": "amorphous Sb₃₂Ag₅Se₆₃", "nominal_atomic_percent": {"Ag": 5.0, "Sb": 32.0, "Se": 63.0}, "how_its_cells_were_made": "The learned potential PET-MAD-S 1.6 cooled 6 melts of about 100 atoms (starting temperature 1100 to 1300 K) at 8.7 to 9.9 K/ps, under 1 GPa and with its pressure corrected to DFT's, to 45% of their starting temperature, and then to 300 K in a few ps. VASP, in r²SCAN+rVV10 without spin, then relaxed each glass's atoms and volume at 0 K. The melts were cooled under a load, which was chosen to bring six trial glasses near their measured densities. So fast a quench leaves more disorder than a real glass has, and the composition may really crystallise or unmix.", "cell": "Number 2 of 6. One cell's values scatter about the glass's.", "atoms_in_the_cell": {"Ag": 5, "Sb": 33, "Se": 65}, "structure": {"method": "A learned potential's quench, last relaxed in r²SCAN+rVV10 by our DFT code.", "cubic_cell_side_angstrom": 14.508, "positions_angstrom": {"Ag": [[7.6, 7.68, 14.0], [0.2, 12.81, 12.48], [13.82, 14.5, 6.73], [4.69, 4.9, 8.9], [11.22, 4.91, 6.15]], "Sb": [[13.79, 9.15, 3.85], [10.04, 2.06, 3.49], [12.19, 7.71, 8.46], [5.88, 11.11, 8.92], [4.08, 10.57, 13.1], [14.42, 1.73, 3.27], [2.12, 10.62, 9.89], [4.96, 6.44, 12.83], [8.15, 10.25, 2.7], [5.08, 2.92, 12.07], [2.52, 3.53, 6.09], [13.94, 5.52, 3.24], [8.95, 3.5, 9.44], [10.43, 2.36, 13.81], [13.95, 1.27, 13.19], [11.86, 13.37, 10.1], [6.69, 0.83, 7.89], [11.38, 11.89, 1.98], [5.91, 14.31, 0.26], [9.04, 8.54, 6.15], [2.55, 2.55, 0.5], [11.14, 6.82, 1.45], [3.16, 9.32, 2.82], [6.62, 7.07, 9.18], [7.96, 11.29, 13.57], [3.08, 0.03, 8.2], [5.28, 6.52, 5.27], [7.2, 4.78, 2.63], [14.47, 3.82, 8.91], [12.8, 10.15, 11.8], [0.47, 7.21, 13.56], [10.45, 5.83, 12.13], [10.33, 1.29, 7.13]], "Se": [[0.58, 3.58, 13.63], [1.1, 6.76, 9.5], [11.51, 7.59, 5.87], [9.45, 4.54, 3.99], [11.89, 2.48, 5.43], [3.44, 1.1, 12.97], [13.41, 11.34, 9.48], [10.13, 11.16, 4.17], [2.65, 2.75, 8.62], [13.67, 10.73, 1.8], [12.4, 4.48, 1.44], [5.67, 1.1, 2.61], [0.5, 7.46, 1.9], [7.63, 8.54, 11.22], [8.63, 0.71, 5.21], [4.67, 0.7, 6.23], [12.25, 12.38, 13.02], [12.59, 13.83, 3.66], [1.63, 9.62, 4.87], [8.73, 6.49, 7.79], [5.85, 12.48, 12.43], [14.14, 12.59, 4.96], [12.94, 10.82, 5.85], [0.18, 8.03, 7.73], [4.11, 12.6, 1.05], [12.25, 7.61, 13.74], [1.48, 3.96, 3.05], [3.33, 6.05, 6.94], [13.84, 6.74, 11.06], [4.05, 6.88, 3.02], [0.66, 9.8, 12.93], [3.54, 11.55, 7.79], [4.24, 9.23, 10.83], [6.75, 3.45, 8.02], [9.83, 9.67, 0.79], [5.25, 4.28, 14.31], [7.61, 12.16, 7.11], [12.0, 2.47, 11.79], [5.11, 0.09, 9.83], [5.94, 8.91, 7.49], [0.1, 4.43, 6.41], [9.64, 11.93, 10.41], [11.99, 5.13, 8.74], [8.02, 4.78, 11.46], [11.51, 13.48, 7.36], [12.14, 0.82, 0.52], [9.18, 5.77, 14.5], [8.09, 12.95, 1.07], [9.23, 10.92, 8.34], [13.28, 1.53, 8.72], [8.25, 7.71, 3.84], [5.55, 4.04, 4.46], [5.03, 12.37, 4.68], [8.44, 0.95, 12.62], [3.48, 4.9, 11.26], [7.57, 2.28, 1.8], [1.14, 0.44, 1.29], [8.9, 0.95, 10.33], [5.22, 10.04, 4.22], [3.41, 13.23, 3.2], [6.17, 9.64, 0.14], [1.32, 0.88, 5.3], [9.93, 8.25, 11.22], [2.48, 12.69, 11.38], [3.26, 7.76, 14.17]]}}, "density": {"method": "The volume that VASP's r²SCAN+rVV10 gave after the learned potential's quench.", "known_error": "It was about 4% under the measured density in 32 chalcogenide glasses and films.", "g_per_cm3": 5.27}, "thermal_conductivity": {"method": "Calculated by the harmonic theory of Allen and Feldman, in r²SCAN+rVV10 without spin, by our plane-wave PAW DFT code. That relaxed the cell's atoms again at its volume, to 0.003 eV/Å, and found its force constants by perturbation theory, at 420 eV and Γ. They were interpolated to 4×4×4 wavevectors. The long-ranged forces of the Born charges are left out in this cell, where the filled and empty levels at that k-point, which may be a defect's, lie within 0.5 eV, and the levels there are smeared by 0.05 eV. A mode's diffusivity sums its couplings to the others by the heat flux, and we gave that sum's delta function a Gaussian's standard deviation of 0.33 meV, which is four spacings of the lower half of the modes. The modes have Bose–Einstein statistics, and the structure is frozen at every temperature. Anharmonicity, the long free paths of sound waves, any electrons' heat and a film's interfaces are left out.", "known_error": "It usually reads low, and it failed its check on changes. For about 35 chalcogenide glasses and films at room temperature, it gave a median of about 0.75 of the measured value, and 0.6 to 1.15 for eight in ten. Most bulk selenides read about 0.7, as did Ge₂Sb₂Te₅, the best-measured film, while one laboratory's films and two Te-rich glasses mostly read high. It followed the changes among bulk Ge–Ga–Se glasses, but among like tellurides it did worse than assuming none. Other temperatures are unchecked, and many such glasses soften or crystallise below 600 K.", "at_300_k_w_per_m_k": 0.167, "along_x_y_and_z_at_300_k_w_per_m_k": [0.166, 0.176, 0.159], "by_temperature_w_per_m_k": {"100 K": 0.152, "150 K": 0.161, "200 K": 0.164, "250 K": 0.166, "300 K": 0.167, "400 K": 0.168, "500 K": 0.169, "600 K": 0.169}}, "run_times": ["r²SCAN+rVV10 relaxation, perturbation theory and Allen–Feldman sums in our DFT code (103 atoms): 4,007 s on 16 vCPUs (AMD EPYC)."]}